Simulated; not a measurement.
{"formula": "In3SBr7", "space_group": "P3m1", "property": "effective masses", "method": {"name": "r²SCAN+rVV10 without spin–orbit coupling or phonons, as the bare bands' conductivity masses, averaged over each edge's carriers at 300 K", "program": "The DFT code and BoltzTraP2 26.3.1", "known_error": "We have no test on bands as narrow as its holes', whose masses depend strongly on the functional, and whose real carriers often hop as small polarons, while in our tests the electrons' masses of 12 semiconductors were 8% off HSE06's."}, "notes": ["A carrier's mass is the harmonic mean over directions.", "The distance to the next band is the least at one k-point, among the states within 0.1 eV of the edge.", "Spin–orbit coupling on its heavy atoms can change the masses markedly.", "Coordinates of k are in the reciprocal axes of the conventional cell.", "The remaining notes are on the crystal's structure and ground state.", "The gap of a halide in r²SCAN+rVV10 is typically 25 to 35% too narrow, by our tests."], "values": {"electron_mass_mₑ": 0.32, "electron_masses_by_direction_mₑ": {"in the ab plane": 0.29, "along c": 0.4}, "electron_density_of_states_mass_mₑ": 0.31, "effective_density_of_conduction_states_at_300_K_per_cm3": 4.4e+18, "conduction_bottom_at": "Γ", "distance_to_the_next_conduction_band_eV": 0.29, "hole_mass_mₑ": 4.6, "hole_masses_by_direction_mₑ": {"in the ab plane": 7.0, "along c": 2.7}, "hole_density_of_states_mass_mₑ": 13, "effective_density_of_valence_states_at_300_K_per_cm3": 1.2e+21, "valence_top_at": "near k = (0.17, 0.17, 0)", "distance_to_the_next_valence_band_eV": 0.0}, "structure": {"cell": {"a": 7.696, "c": 6.232}, "sites": [["In", "3d", 0.1576, 0.8424, 0], ["S", "1a", 0, 0, 0.2246], ["Br", "1b", "1/3", "2/3", 0.7446], ["Br", "3d", 0.4982, 0.5018, 0.2326], ["Br", "3d", 0.8343, 0.1657, 0.7361]], "relaxed_in": "r²SCAN+rVV10", "starting_structure": "a calculated one, made by putting other elements into a structure from the Materials Project or the Crystallography Open Database and relaxing it with the learned potential PET-OMat"}, "ground_state": {"method": "r²SCAN+rVV10", "program": "dft", "energy_above_hull_meV_per_atom": 12, "magnetic_order": "none"}, "run_times": {"this_property": ["r²SCAN+rVV10 single point with band energies, 3 runs (11 atoms, 36 k-points): from 9 s (bands at 1 k-point) to 24 s (bands at 34 k-points) on 4 vCPUs (Intel Xeon), summing to 56 s.", "r²SCAN+rVV10 single point with band energies, 4 runs (11 atoms, 36 k-points): from 9 s (bands at 171 k-points) to 24 s (bands at 320 k-points) on 16 vCPUs, summing to 66 s.", "BoltzTraP2, band interpolation and Boltzmann transport (11 atoms, 10 bands, 451 irreducible k-points): 13 s on 4 vCPUs (AMD EPYC).", "Together these used 22 vCPU-minutes."]}}